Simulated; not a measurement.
{"material": "amorphous Zr₂Al₂O₇", "defect": "S in place of O", "method": "These results are calculated by density functional theory, in the hybrid HSE06 unless a key names another functional. The film is modelled by 6 periodic cells, with no surface, which were chosen from 8 for a low energy and a wide gap. First the learned potential PET-MAD-S 1.6 quenched them from the melt at about 60 K/ps, with springs to keep hot anions from pairing. r²SCAN then aged each by keeping whichever of over 100 local disturbances lowered it, and r²SCAN+rVV10 relaxed it to zero stress. Plain r²SCAN then relaxed its atoms once more. Each site is a random O atom of a cell. The film only relaxes about the defect, and isn't melted or annealed with it, so an impurity that was there during growth may be bonded otherwise. Our plane-wave PAW DFT code relaxed each charge at fixed volume and spin, first in r²SCAN (500 eV) from distorted starts and from the neighbouring charges' structures, and then in HSE06 (450 eV) from the best of those, at Γ. Spin–orbit coupling and zero-point motion are left out. Charged cells have Kumagai and Oba's correction, and vertical levels that of Gake et al., both in our own code, with the film's dielectric constants from perturbation theory in r²SCAN, at Γ in one to three of its cells.", "known_error": "In our tests, mostly on vacancies, H and main-group guests in oxides and nitrides, a site's thermodynamic level in HSE06 moved by 0.05 eV in VASP at the same structures (root mean square), by 0.2 in a cell four times as large, and by 0.2 with 60% more starts, which moved a mean of six sites by 0.1. Most hardly moved, and a few by 1 eV or more. Those starts moved HSE06's vertical levels by 0.4 eV, and formation energies in both HSE06 and r²SCAN by 0.2, apart from two sites in Si₃N₄. Where we compared them, HSE06's gaps of such cells lay from about 1.5 eV under measured ones (SiO₂ and AlN) to about 1 over (Nb₂O₅), so whether a level near an edge is in a real film's gap isn't settled.", "check_against_measurements": "In HSE06, eleven vertical levels in amorphous oxides were 0.9 eV from measured absorption, photoemission and detrapping energies (root mean square), which misses our bar of 0.6, though an absorption also has the attraction that these leave out. The error in a change was 1.2 eV, against 2.1 for predicting none. HSE06's thermodynamic levels in two silicate glasses failed against redox potentials in melts: under 80% of pairs were in order, and changes were worse than predicting none. A melt compensates each charge and these cells don't, and the errors follow the defect's charge, by about 1 eV for each unit.", "definitions": "A level is the Fermi level at which two relaxed charges are equal in energy, whatever barrier lies between them. A vertical level keeps the atoms of its first charge, and has no attraction between electron and hole. Each method's edges are its own highest filled and lowest empty levels of the same cell with nothing added. They can be tail states, and they and the film's own traps can lie on the miscoordinated atoms that a fast quench leaves. U is the level at which a charge gains an electron less that at which it loses one. It is given only at sites where every carrier is on or beside the defect, so its mean needn't be the difference of the mean levels. A carrier counts as spread if under about half of it lies in a sphere of 15 atoms' volume. So small a cell can't hold a shallow, hydrogen-like state. A state with no unpaired electron is spin-restricted. Each method has its own state of each charge, which is the lowest that it found, except that one with a spread carrier has to be 0.7 eV lower to count, and one with a carrier trapped elsewhere 0.5 eV. Charges that weren't tried can be lower, as the film itself can trap further carriers. A bond is any contact within 0.45 Å of the covalent radii's sum that no third atom bridges at over 80°. Formation energies have the Fermi level at the method's own valence edge, and exchange atoms with orthorhombic S₈ and O₂ molecules. They leave out what the glass itself gained, where undoing the defect shows a gain. An atom's spin or share is that in its Voronoi cell.", "charges_tried": ["+2", "+1", "0", "−1"], "site": "2 of 6", "place_angstrom": [5.7, 1.45, 7.48], "bonds_of_the_O_that_was_there_in_r2scan": "Al at 1.80, Zr at 2.02, Zr at 2.10 Å", "the_host_cells_atoms_by_number_of_bonds_in_r2scan": {"Al": {"4": 7, "5": 10, "6": 3}, "O": {"2": 1, "3": 44, "4": 24, "5": 1}, "Zr": {"5": 1, "6": 4, "7": 10, "8": 5}}, "structure_before_relaxing_made_from_the_r2scan_host": {"lattice_angstrom": [[10.906, -0.056, -0.169], [-0.057, 10.584, 0.031], [-0.17, 0.031, 10.558]], "positions_angstrom": {"Al1": [3.55, 3.93, 9.39], "Al2": [6.1, 5.06, 1.66], "Al3": [6.37, 8.73, 8.16], "Al4": [2.34, 6.41, 5.36], "Al5": [7.37, 2.56, -0.12], "Al6": [3.26, 8.27, 7.89], "Al7": [9.19, 10.02, 7.3], "Al8": [7.34, 7.09, 10.39], "Al9": [6.21, 3.18, 7.43], "Al10": [3.85, 9.82, 2.45], "Al11": [1.69, 1.82, 9.35], "Al12": [5.55, 7.2, 3.31], "Al13": [10.15, 10.46, 10.35], "Al14": [8.52, 5.2, 7.94], "Al15": [10.39, 1.71, 5.35], "Al16": [9.75, 10.48, 2.83], "Al17": [2.32, 9.44, 0.17], "Al18": [3.51, 9.02, 5.2], "Al19": [0.51, 7.87, 9.12], "Al20": [1.7, 11.08, 6.83], "O21": [8.63, 7.05, 11.61], "O22": [9.28, 9.27, 5.56], "O23": [7.06, 4.76, 7.01], "O24": [3.32, 0.02, 4.25], "O25": [10.43, 8.75, 7.73], "O26": [4.67, 5.93, 2.3], "O27": [8.99, 6.41, 6.73], "O28": [6.18, 1.02, -0.25], "O29": [7.41, 1.8, 1.68], "O30": [6.36, 7.21, 7.3], "O31": [5.49, 0.22, 2.3], "O32": [6.04, 6.27, 0.26], "O33": [1.94, 3.55, 8.69], "O34": [9.99, 4.17, 8.03], "O35": [9.24, 3.93, 2.27], "O36": [2.39, 9.46, 6.8], "O37": [4.09, 9.04, 0.71], "O38": [6.7, 1.2, 4.71], "O39": [6.93, 7.88, 4.49], "O40": [4.21, 8.38, 3.57], "O41": [0.64, 4.02, 0.69], "O42": [9.15, 10.62, 1.08], "O43": [0.5, 9.16, -0.08], "O44": [4.7, 9.33, 8.39], "O45": [0.96, 0.86, 5.25], "O46": [6.14, 3.69, 0.49], "O47": [4.06, 6.75, 8.67], "O48": [0.84, 3.34, 3.15], "O49": [7.54, 2.78, 8.6], "O50": [1.65, 8.02, 4.74], "O51": [10.92, 3.38, 5.59], "O52": [9.26, 1.2, 6.61], "O53": [9.32, 6.59, 4.29], "O54": [0.67, 1.4, 7.9], "O55": [0.88, 6.72, 7.64], "O56": [3.35, 5.02, 0.09], "O57": [2.49, 0.24, 9.57], "O58": [-0.05, 6.53, 10.08], "O59": [3.41, 3.38, 2.35], "O60": [6.54, 8.3, 1.95], "O61": [11.32, 0.77, 2.28], "O62": [11.07, 1.51, 10.19], "O63": [7.11, 5.95, 2.95], "O64": [2.27, 8.2, 9.41], "O65": [4.89, 4.11, 8.3], "O66": [5.38, 5.88, 4.95], "O67": [2.07, 9.42, 2.02], "O68": [2.35, 6.92, 1.37], "O69": [2.64, 5.55, 3.83], "O70": [3.66, 2.33, 10.12], "O71": [8.97, 2.99, 10.47], "O72": [9.2, 0.17, 8.93], "O73": [9.46, 1.5, 3.8], "O74": [3.62, 7.45, 6.23], "O75": [7.02, 8.71, 9.83], "O76": [3.27, 2.56, 4.76], "O77": [5.43, 3.31, 5.74], "O78": [3.28, 1.29, 7.22], "O79": [8.42, 4.11, 4.71], "O80": [0.2, 5.95, 2.46], "O81": [8.19, 5.76, 9.53], "O82": [10.3, 8.76, 2.85], "O83": [5.84, 3.52, 2.98], "O84": [8.05, 9.89, 3.18], "O85": [5.15, 9.82, 5.7], "O86": [7.44, 9.72, 7.21], "O87": [2.92, 5.02, 6.4], "O88": [0.59, 5.84, 5.43], "O89": [3.26, 0.96, 1.84], "Zr90": [4.24, 4.26, 4.19], "Zr91": [4.08, 6.97, 0.2], "Zr92": [8.42, 7.77, 2.87], "Zr93": [4.92, 5.83, 7.11], "Zr94": [7.63, 2.58, 3.56], "Zr95": [2.12, 1.52, 3.42], "Zr96": [1.18, 7.86, 2.78], "Zr97": [10.49, 2.47, 1.46], "Zr98": [7.51, 5.91, 5.24], "Zr99": [4.69, 1.32, 5.65], "Zr100": [6.97, 10.15, 1.22], "Zr101": [7.13, 9.82, 5.18], "Zr102": [10.48, 7.59, 5.98], "Zr103": [9.57, 2.16, 8.51], "Zr104": [4.47, 0.68, 8.89], "Zr105": [0.96, 4.65, 7.22], "Zr106": [4.93, 2.12, 1.46], "Zr107": [10.36, 4.63, 3.93], "Zr108": [2.13, 4.92, 1.82], "Zr109": [9.77, 5.38, 10.95], "S110": [5.7, 1.45, 7.48]}}, "gap_in_hse06_ev": 5.45, "gap_in_r2scan_ev": 4.21, "levels": [{"charges": "+2/+1", "above_valence_edge_in_hse06_ev": 2.99, "below_conduction_edge_in_hse06_ev": 2.45, "above_valence_edge_in_r2scan_ev": 1.9}, {"charges": "+1/0", "above_valence_edge_in_hse06_ev": 1.53, "below_conduction_edge_in_hse06_ev": 3.92, "above_valence_edge_in_r2scan_ev": 0.85}, {"charges": "0/−1", "above_valence_edge_in_hse06_ev": 4.74, "below_conduction_edge_in_hse06_ev": 0.7, "above_valence_edge_in_r2scan_ev": 3.89, "notes_on_hse06": ["Here a carrier lies mainly on the film's atoms beyond the defect's first neighbours at charge −1, in a trap that the film has anyway or that the defect made."]}, {"charges": "+2/0", "above_valence_edge_in_hse06_ev": 2.26, "below_conduction_edge_in_hse06_ev": 3.18, "above_valence_edge_in_r2scan_ev": 1.38}], "vertical_levels": [{"from_charge": "+1", "to_charge": "+2", "above_valence_edge_in_hse06_ev": 0.33, "below_conduction_edge_in_hse06_ev": 5.12}, {"from_charge": "+1", "to_charge": "0", "above_valence_edge_in_hse06_ev": 3.43, "below_conduction_edge_in_hse06_ev": 2.02}, {"from_charge": "0", "to_charge": "+1", "above_valence_edge_in_hse06_ev": 0.11, "below_conduction_edge_in_hse06_ev": 5.33}], "u_by_charge_in_hse06_ev": {"+1": -1.47}, "states_in_hse06": [{"charge": "+2", "unpaired_electrons": 0, "carriers": "on or beside the defect", "lowest_of_the_charges_tried_at_fermi_levels": "below 2.26 eV", "formation_energy_in_r2scan_ev": 1.55, "correction_included_in_hse06_ev": 0.59, "bonds_of_the_added_S": "O at 1.66, Al at 2.27, Zr at 2.56 Å", "new_bonds_between_anions": ["O78–S110 at 1.65 Å"], "other_minima": [{"uncorrected_energy_over_this_in_hse06_ev": 0.39, "unpaired_electrons": 0}], "unpaired_electrons_tried_in_either_method": [0, 2], "starts": {"HSE06": 2, "r²SCAN": 17}, "largest_force_ev_per_angstrom": 0.018, "relaxed_positions_of_atoms_that_moved_over_0.15_angstrom": {"Al2": [6.09, 5.29, 1.59], "Al3": [6.27, 8.93, 8.33], "Al4": [2.19, 6.4, 5.58], "Al5": [7.32, 2.59, 0.02], "Al6": [2.92, 8.18, 7.81], "Al8": [7.18, 7.09, 10.02], "Al9": [6.11, 3.33, 7.49], "Al12": [5.52, 7.2, 3.46], "Al15": [10.45, 1.46, 5.24], "Al16": [9.82, 10.4, 2.68], "Al17": [2.03, 9.45, 0.36], "Al18": [3.72, 9.08, 5.27], "Al20": [2.12, 11.26, 6.48], "O21": [8.47, 7.06, 11.42], "O25": [10.27, 8.72, 7.8], "O26": [4.74, 5.74, 2.63], "O28": [6.03, 1.01, 0.01], "O30": [6.35, 7.18, 8.17], "O31": [5.52, 0.21, 2.56], "O32": [5.89, 6.42, 0.24], "O33": [1.91, 3.76, 8.85], "O34": [9.96, 4.03, 7.81], "O35": [9.3, 3.77, 2.38], "O36": [2.58, 9.6, 6.68], "O37": [4.11, 9.24, 0.69], "O38": [7.09, 1.14, 4.84], "O39": [7.03, 7.74, 4.53], "O43": [0.32, 9.15, -0.05], "O44": [4.5, 9.18, 8.51], "O45": [1.07, 0.74, 5.06], "O46": [6.12, 3.73, 0.73], "O47": [3.68, 6.64, 8.61], "O48": [0.91, 3.34, 3.01], "O49": [7.32, 2.64, 8.68], "O50": [1.32, 7.86, 4.87], "O51": [11.02, 3.12, 5.33], "O52": [9.52, 1.14, 6.69], "O54": [1.34, 1.78, 7.55], "O55": [1.28, 7.33, 7.46], "O56": [3.49, 5.03, 0.23], "O57": [2.21, 0.26, 9.75], "O58": [-0.1, 6.48, 9.81], "O60": [6.46, 8.21, 2.13], "O61": [11.36, 0.79, 2.06], "O62": [10.94, 1.6, 9.91], "O63": [7.24, 5.75, 2.91], "O64": [2.22, 8.29, 9.58], "O65": [4.9, 4.29, 8.39], "O66": [5.46, 5.88, 5.11], "O69": [2.43, 5.6, 3.89], "O70": [3.54, 2.28, 10.03], "O72": [9.05, 0.21, 8.91], "O73": [9.52, 1.3, 3.73], "O75": [6.89, 8.93, 10.02], "O78": [3.88, 1.27, 6.84], "O79": [8.56, 4.02, 4.77], "O82": [10.34, 8.67, 2.71], "O83": [5.68, 2.88, 3.45], "O84": [8.14, 9.72, 3.11], "O85": [5.33, 9.85, 5.54], "O88": [0.5, 5.62, 5.81], "Zr90": [4.14, 4.32, 4.35], "Zr91": [3.91, 7.03, 0.02], "Zr92": [8.45, 7.61, 2.75], "Zr93": [4.98, 5.98, 7.23], "Zr94": [7.81, 2.54, 3.53], "Zr96": [1.2, 7.75, 2.89], "Zr98": [7.6, 5.75, 5.14], "Zr99": [5.03, 1.35, 5.04], "Zr100": [6.96, 10.06, 1.35], "Zr101": [7.31, 9.7, 5.12], "Zr103": [9.33, 2.21, 8.51], "Zr104": [4.21, 0.16, 9.74], "Zr105": [1.13, 4.02, 7.02], "Zr106": [4.98, 2.14, 1.66], "S110": [5.31, 1.21, 7.67]}}, {"charge": "+1", "unpaired_electrons": 1, "carriers": "on or beside the defect", "formation_energy_in_r2scan_ev": 3.45, "correction_included_in_hse06_ev": 0.22, "bonds_of_the_added_S": "Al at 2.31, Zr at 2.55, Zr at 2.66 Å", "atoms_with_most_spin": [{"atom": "S110", "spin": 0.53}, {"atom": "O49", "spin": 0.29, "from_the_added_atom_angstrom": 2.3, "bonds": "Al at 1.84, Al at 1.91, Zr at 2.22 Å"}], "unpaired_electrons_tried_in_either_method": [1], "starts": {"HSE06": 1, "r²SCAN": 19}, "largest_force_ev_per_angstrom": 0.033, "relaxed_positions_of_atoms_that_moved_over_0.15_angstrom": {"Al2": [6.07, 5.24, 1.58], "Al3": [6.32, 8.86, 8.3], "Al4": [2.21, 6.39, 5.53], "Al6": [2.93, 8.13, 7.79], "Al8": [7.2, 7.04, 10.02], "Al9": [6.2, 3.35, 7.44], "Al11": [1.75, 1.98, 9.38], "Al14": [8.64, 5.25, 7.83], "Al15": [10.39, 1.48, 5.25], "Al18": [3.69, 9.08, 5.27], "Al20": [1.91, 11.2, 6.75], "O21": [8.48, 7.02, 11.42], "O26": [4.71, 5.79, 2.57], "O28": [6.04, 1.06, -0.13], "O30": [6.35, 7.1, 8.17], "O32": [5.91, 6.39, 0.23], "O33": [1.98, 3.72, 8.79], "O34": [10.01, 4.08, 7.82], "O36": [2.49, 9.54, 6.69], "O44": [4.58, 9.23, 8.43], "O46": [6.15, 3.73, 0.65], "O47": [3.73, 6.63, 8.61], "O50": [1.34, 7.85, 4.8], "O51": [10.96, 3.15, 5.34], "O54": [0.94, 1.78, 7.72], "O55": [1.29, 7.24, 7.43], "O56": [3.48, 5.05, 0.23], "O57": [2.35, 0.29, 9.57], "O58": [-0.09, 6.53, 9.83], "O60": [6.44, 8.23, 2.06], "O62": [11.03, 1.56, 10.05], "O63": [7.19, 5.81, 2.91], "O66": [5.46, 5.87, 5.09], "O69": [2.49, 5.57, 3.89], "O73": [9.42, 1.31, 3.77], "O75": [6.97, 8.87, 9.97], "O78": [3.58, 1.25, 7.24], "O81": [8.21, 5.64, 9.45], "O82": [10.29, 8.7, 2.67], "O83": [5.72, 3.15, 3.26], "O84": [8.07, 9.75, 3.08], "O86": [7.54, 9.32, 7.12], "O88": [0.5, 5.63, 5.72], "Zr91": [3.94, 7.08, 0.06], "Zr92": [8.41, 7.64, 2.72], "Zr93": [4.97, 5.95, 7.21], "Zr98": [7.59, 5.79, 5.11], "Zr99": [4.82, 1.32, 5.5], "Zr101": [7.27, 9.73, 5.1], "Zr104": [4.34, 0.51, 9.1], "Zr105": [1.1, 4.08, 6.99], "S110": [6.36, 1.06, 7.64]}}, {"charge": "0", "unpaired_electrons": 0, "lowest_of_the_charges_tried_at_fermi_levels": "above 2.26 eV and below 4.74 eV", "formation_energy_in_r2scan_ev": 4.31, "bonds_of_the_added_S": "Al at 2.25, Zr at 2.46, Zr at 2.62 Å", "unpaired_electrons_tried_in_either_method": [0], "starts": {"HSE06": 1, "r²SCAN": 13}, "largest_force_ev_per_angstrom": 0.024, "relaxed_positions_of_atoms_that_moved_over_0.15_angstrom": {"Al3": [6.35, 8.97, 8.38], "Al5": [7.31, 2.43, 0.25], "Al8": [7.19, 7.06, 9.96], "Al9": [6.33, 3.44, 7.3], "Al14": [8.61, 5.02, 7.84], "O21": [8.45, 7.04, 11.43], "O23": [6.87, 5.16, 6.91], "O27": [9.08, 6.21, 6.61], "O28": [6.08, 1.05, -0.03], "O29": [7.42, 1.72, 1.87], "O30": [6.34, 7.23, 8.24], "O34": [10.29, 4.23, 8.23], "O38": [6.74, 1.06, 4.74], "O47": [3.82, 6.7, 8.67], "O49": [8.07, 3.31, 7.71], "O50": [1.49, 7.96, 4.81], "O52": [9.37, 1.04, 6.54], "O54": [0.76, 1.52, 7.87], "O60": [6.43, 8.26, 2.1], "O71": [8.76, 2.72, 10.26], "O75": [6.98, 8.93, 10.05], "O77": [5.57, 3.24, 5.7], "O78": [3.47, 1.27, 7.29], "O81": [8.24, 5.67, 9.42], "O83": [5.72, 3.34, 3.11], "O86": [7.54, 9.4, 7.18], "O87": [3.07, 5.04, 6.3], "Zr92": [8.4, 7.67, 2.72], "Zr93": [4.95, 6.0, 7.19], "Zr94": [7.55, 2.51, 3.69], "Zr98": [7.54, 5.83, 5.09], "Zr100": [6.91, 10.07, 1.33], "Zr101": [7.22, 9.7, 5.18], "Zr103": [9.62, 2.15, 8.33], "Zr104": [4.37, 0.65, 9.12], "Zr106": [4.84, 2.12, 1.6], "S110": [6.32, 1.23, 7.75]}}, {"charge": "−1", "unpaired_electrons": 1, "carriers": "some trapped elsewhere in the film", "lowest_of_the_charges_tried_at_fermi_levels": "above 4.74 eV", "formation_energy_in_r2scan_ev": 8.2, "correction_included_in_hse06_ev": 0.0, "bonds_of_the_added_S": "Al at 2.25, Zr at 2.46, Zr at 2.62 Å", "atoms_with_most_spin": [{"atom": "Zr100", "spin": 0.38, "from_the_added_atom_angstrom": 4.5, "bonds": "O at 2.07, O at 2.10, O at 2.18, O at 2.23, O at 2.32, O at 2.36, O at 2.37 Å"}, {"atom": "Zr92", "spin": 0.31, "from_the_added_atom_angstrom": 6.9, "bonds": "O at 2.01, O at 2.09, O at 2.18, O at 2.21, O at 2.23, O at 2.23, O at 2.35 Å"}], "other_minima": [{"uncorrected_energy_over_this_in_hse06_ev": 0.22, "unpaired_electrons": 1}, {"uncorrected_energy_over_this_in_hse06_ev": 0.6, "unpaired_electrons": 1, "carriers": "on or beside the defect"}], "unpaired_electrons_tried_in_either_method": [1], "starts": {"HSE06": 4, "r²SCAN": 14}, "largest_force_ev_per_angstrom": 0.028, "relaxed_positions_of_atoms_that_moved_over_0.15_angstrom": {"Al2": [6.11, 5.25, 1.55], "Al3": [6.35, 8.96, 8.36], "Al5": [7.31, 2.45, 0.25], "Al8": [7.2, 7.04, 9.92], "Al9": [6.33, 3.44, 7.3], "Al14": [8.61, 5.0, 7.78], "Al20": [1.81, 11.19, 6.85], "O21": [8.41, 6.9, 11.39], "O23": [6.88, 5.16, 6.86], "O27": [9.09, 6.21, 6.58], "O28": [6.07, 1.09, -0.04], "O29": [7.41, 1.74, 1.86], "O30": [6.33, 7.23, 8.18], "O32": [5.95, 6.35, 0.15], "O33": [2.08, 3.62, 8.64], "O34": [10.29, 4.24, 8.24], "O42": [9.2, 10.82, 1.09], "O46": [6.16, 3.71, 0.64], "O47": [3.81, 6.7, 8.66], "O49": [8.09, 3.3, 7.66], "O50": [1.46, 7.96, 4.79], "O52": [9.39, 1.05, 6.55], "O54": [0.78, 1.53, 7.89], "O60": [6.35, 8.25, 2.12], "O65": [5.0, 4.22, 8.3], "O71": [8.76, 2.77, 10.25], "O75": [7.02, 8.9, 10.01], "O78": [3.47, 1.26, 7.31], "O81": [8.22, 5.64, 9.35], "O82": [10.26, 8.74, 2.66], "O83": [5.69, 3.27, 3.17], "O86": [7.55, 9.42, 7.17], "O87": [3.06, 5.05, 6.3], "Zr92": [8.3, 7.72, 2.64], "Zr93": [4.96, 6.0, 7.17], "Zr94": [7.56, 2.51, 3.68], "Zr98": [7.55, 5.87, 5.04], "Zr100": [6.99, 10.05, 1.33], "Zr103": [9.64, 2.16, 8.33], "Zr104": [4.37, 0.63, 9.14], "Zr106": [4.87, 2.09, 1.63], "Zr109": [9.71, 5.38, 10.8], "S110": [6.32, 1.24, 7.77]}}]}